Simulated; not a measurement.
{"formula": "Sr2RhPuO6", "space_group": "P2_1/c", "property": "relaxed structure and formation energy", "method": {"name": "r²SCAN+U (U = 1 eV on Pu)", "program": "dft", "known_error": "On 18 oxides and halides of Np and Pu in our tests, each left out of the fit of its elements' energies, it missed measured formation enthalpies by 0.04 eV per atom on average, but, partly against estimated enthalpies, it put some halides 0.05 to 0.27 too low."}, "notes": ["A learned potential took the relaxation's first steps, and DFT finished it. No distortion of lower symmetry was looked for, except any that an order of spins or orbitals brings, so the crystal may be unstable against one.", "The values with spin–orbit coupling rest on a further run, with no atom moved and the spins started along c. All the others leave it out.", "The hull is built from a list of measured and predicted phases of these elements, in the same method. Most of those were relaxed by a learned potential and then loosely by DFT, which in a few left the potential's cell as it was.", "The energies of the metals with a U, and of O₂, F₂ and Cl₂, each have a shift that is fitted to measured formation enthalpies.", "The density takes Pu's mass number as 244.", "A label such as O1 counts that element's sites, in the structure's order.", "The formation energy is relative to fcc Sr (ferromagnetic in r²SCAN, unlike the real metal; the moments lower that metal by about 8 meV per Sr atom), fcc Rh, Pu's fitted energy and O₂'s fitted energy.", "Our list of phases has no other structure of this formula, so none was compared.", "The moments on plutonium are the spins alone, without the orbital moment, which opposes the spin and is usually as large or larger. The real moments on plutonium, and their order, may be quite different, or they may vanish.", "Plutonium has no stable isotope, so this crystal is radioactive.", "The formation energy isn't corrected for spin–orbit coupling.", "In our tests on NpO₂ and PuO₂, the gap in r²SCAN+U was 0.9 to 1.4 eV too narrow (against the measured gaps in McCleskey et al., J. Appl. Phys. 113, 013515, 2013).", "r²SCAN+U can choose the wrong magnetic order, or give one to a crystal that really has none."], "caution": "Some of these results are doubtful; see the notes after them.", "structure": {"cell": {"a": 5.784, "b": 5.805, "c": 9.904, "beta": 125.06}, "sites": [["Sr", "4e", 0.2376, 0.0339, 0.7472], ["Rh", "2a", 0, 0, 0], ["Pu", "2d", 0.5, 0, 0.5], ["O", "4e", 0.1685, 0.2213, 0.4601], ["O", "4e", 0.235, 0.7135, 0.4588], ["O", "4e", 0.3214, 0.0193, 0.2441]], "relaxed_in": "r²SCAN+U (U = 1 eV on Pu)", "before_relaxation": {"source": "a calculated one from the Alexandria database", "space_group": "P2_1/c", "cell": {"a": 5.815, "b": 5.84, "c": 10.031, "beta": 125.06}, "sites": [["Sr", "4e", 0.2401, 0.0354, 0.7479], ["Rh", "2a", 0, 0, 0], ["Pu", "2d", 0.5, 0, 0.5], ["O", "4e", 0.169, 0.2168, 0.4617], ["O", "4e", 0.2421, 0.7102, 0.4599], ["O", "4e", 0.3209, 0.0169, 0.2455]]}}, "values": {"formation_energy_eV_per_atom": -2.684, "energy_above_hull_meV_per_atom": 10, "band_gap_eV": 0.74, "gap_is_direct": false, "least_direct_gap_eV": 0.76, "density_g_per_cm3": 7.54, "volume_Å3_per_atom": 13.61, "magnetic_order": "ferromagnetic", "kind_of_order_is_decided_in_this_method": true, "net_moment_μB_per_formula_unit": 3.0, "band_gap_with_spin_orbit_eV": 0.76, "dimensions_of_bonding": 3, "is_polar": false, "nearest_neighbours_Å": {"Rh–O": 2.04, "Pu–O": 2.12, "Sr–O": 2.52}, "neighbours": {"Sr": "10 O at 2.52 to 3.30 Å [2 more O at 3.40 to 3.47 Å]", "Rh": "6 O (4 at 2.04 and 2 at 2.05 Å) [RhO₆ octahedron]", "Pu": "6 O (2 at 2.12, 2 at 2.14 and 2 at 2.15 Å) [PuO₆ octahedron]", "O1": "1 Rh at 2.04 Å, 1 Pu at 2.15 Å and 3 Sr (1 at 2.53, 1 at 2.76 and 1 at 2.85 Å)", "O2": "1 Rh at 2.05 Å, 1 Pu at 2.14 Å and 3 Sr (1 at 2.55, 1 at 2.72 and 1 at 2.94 Å)", "O3": "1 Rh at 2.04 Å, 1 Pu at 2.12 Å and 4 Sr (2 at 2.52 to 2.64 and 2 at 3.25 to 3.30 Å)"}, "shortest_distances_of_other_pairs_Å": {"Sr–Rh": 3.37, "Sr–Pu": 3.4}, "lowest_mixture_of_other_formulas": [{"formula": "Sr2RhO4", "space_group": "I4_1/acd", "share_of_atoms": 0.7, "formation_energy_eV_per_atom": -2.301, "structure_is_from": "the Materials Project"}, {"formula": "PuO2", "space_group": "Fm-3m", "share_of_atoms": 0.3, "formation_energy_eV_per_atom": -3.613, "structure_is_from": "the Materials Project"}], "energy_above_that_mixture_meV_per_atom": 10}, "notes_on_the_results": {"notes": ["Through its 10 O, Sr shares faces with 2 Sr, 2 Rh and 2 Pu, edges with 4 Sr, 2 Rh and 2 Pu, and corners with 8 Sr. Through its 6 O, Rh shares faces with 4 Sr, edges with 4 Sr, and corners with 6 Pu. Through its 6 O, Pu shares faces with 4 Sr, edges with 4 Sr, and corners with 6 Rh.", "Occupations of the f shells' natural orbitals, out of 1 for each spin, with U = 1 eV on Pu: Pu, majority 0.99, 0.98 × 2, 0.35, 0.33, 0.30, 0.13 and minority 0.18 × 2, 0.17, 0.10, 0.08, 0.07, 0.00. These 5f orbitals are found without spin–orbit coupling, which would mix them, so the real states are combinations of them.", "The electrons with a U may settle in several states, and this is the lowest that a search found in this cell.", "The band gap is indirect, from the zone-boundary point k = (0.5, 0.5, −0.5) to a point near k = (0.44, 0, −0.24). Both edges of the gap belong to the majority spin. The least direct gap within one spin lies at a point near k = (0.46, 0, −0.19). Here k is in the reciprocal axes of the conventional cell."]}, "run_times": {"relaxation_and_ground_state": ["The learned potential PET-OMat, first guess at the structure, which DFT may not use (20 atoms): 11 s on 4 vCPUs (AMD EPYC).", "r²SCAN+U single point, 6 runs (20 atoms): from 44 s (24 k-points, spin-polarised, light settings) to 4.7 min (36 k-points, spin-polarised) on 4 vCPUs (Intel Xeon), summing to 11 min.", "r²SCAN+U single point, 15 runs (spin-polarised): from 21 s (40 atoms, 32 k-points, light settings) to 6.2 min (40 atoms, 96 k-points) on 16 vCPUs, summing to 24 min.", "r²SCAN+U search for the lowest filling of the orbitals, 2 runs (20 atoms, 8 k-points, spin-polarised, light settings): 35 s to 2.2 min each on 4 vCPUs (Intel Xeon).", "r²SCAN+U relaxation (20 atoms, 72 k-points, spin-polarised, 7 steps): 3.6 min on 16 vCPUs (Intel Xeon).", "r²SCAN+U single point with band energies, 3 runs (20 atoms, spin-polarised): from 26 s (48 k-points, bands at 19 k-points) to 3.8 min (192 k-points, bands at 160 k-points) on 16 vCPUs, summing to 6.5 min.", "r²SCAN+U+SOC single point with band energies (20 atoms, 48 k-points, bands at 19 k-points): 13 min on 16 vCPUs (Intel Xeon).", "Together these used 13 vCPU-hours."]}}